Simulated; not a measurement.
{"formula": "In4AsP3", "space_group": "P-43m", "property": "a dopant's or impurity's charge states, levels and formation energy", "of": {"defect": "interstitial Pt"}, "series": ["Guests between the atoms in In4AsP3 (P-43m)", "Pt between the atoms in different crystals"], "results": {"r²SCAN+rVV10": {"method": {"name": "r²SCAN+rVV10 supercell at one k-point, searched from several starting structures in PBEsol, corrected for its size, and set against HSE06's band edges, with the energies of the states that are stable or nearly so from a larger supercell of 96 atoms at four k-points", "program": "VASP 6.6.1 for the supercells and the alignment of the band edges, and our DFT code for the host's permittivities, gap in HSE06 and competing phases, with our own scripts for the search, the relaxations and the size correction", "known_error": "As it's run here, against 10 measured levels of interstitials (all in Si or Ge), this method was 0.08 eV off on average, or 7% of the gap (18% at worst), where guessing mid-gap is 27% off. Any that it didn't find in the gap (2) count as at its edge. That passed our mark. As it's run here, against 33 measured levels of 4d and 5d metals on a site (21 in Si or Ge), this method was 0.18 eV off on average, or 14% of the gap (35% at worst), and mostly too high, where guessing mid-gap is 26% off. Any that it didn't find in the gap (5) count as at its edge. That passed our mark. The tests of the method as it's run here weren't blind: the calculation, and our rules for which values count, were refined after results on those cases had been seen, though nothing was fitted to them. Formation energies were checked only for 8 interstitial 3d metals in Si, and were 0.43 eV (16%) from measured ones on average, and mostly too low.", "formation_energies": "They are VASP's, all lowered by 0.01 eV, which is our DFT code's difference from it on single points at a charge of 0, each with its own elements. That is because VASP's PAW files here are lighter."}, "values": {"host_band_gap_in_HSE06_eV": 1.15, "stable_charges": [1, 0], "transition_levels": [{"charges": "+1/0", "above_valence_band_eV": 0.35, "below_conduction_band_eV": 0.79}], "formation_energy_with_fermi_level_at_valence_band_top_eV": {"+3": 3.09, "+2": 2.43, "+1": 2.41, "0": 2.76, "-1": 4.9}, "formation_energy_with_fermi_level_in_mid_gap_eV": 2.76, "growth_for_these_energies": {"favours_the_defect": "most", "chemical_potentials_from_elements_at_0_K_eV": {"Pt": -1.37}, "in_equilibrium_with": ["solid InP from the Materials Project", "solid PtIn₂ from the Materials Project", "solid PtP₂ from the Materials Project"]}, "unpaired_electrons": {"+1": 1, "0": 0}}, "bader_charges": {"method": "Bader's partition of r²SCAN+rVV10's density in our DFT code, on VASP's structures and spins, in units of e. They are usually much smaller than formal charges.", "by_the_cell's_charge": {"+1": {"guest": -0.48, "nearest_neighbours": [{"element": "In", "count": 3, "mean_charge": 0.94, "in_the_perfect_crystal": 0.93}, {"element": "P", "count": 3, "mean_charge": -0.79, "in_the_perfect_crystal": -0.96}]}, "0": {"guest": -0.55, "nearest_neighbours": [{"element": "In", "count": 3, "mean_charge": 0.94, "in_the_perfect_crystal": 0.93}, {"element": "P", "count": 3, "mean_charge": -0.86, "in_the_perfect_crystal": -0.96}]}}}, "second_code": {"method": "Our DFT code repeated the stable states in r²SCAN+rVV10 as single points on VASP's structures and spins, with its own PAW files and its own energies of the elements. It then searched each for a lower electronic state, with the spin free and the atoms held. The structures, the band edges, any change in a larger supercell and any hydrogen-like estimate are taken from the first calculation, so those aren't checked.", "levels_above_valence_band": {"(+1/0)": {"VASP_eV": 0.35, "dft_eV": 0.35, "difference_as_percent_of_the_gap": -0.5}}, "formation_energy_from_the_elements_in_mid_gap": {"VASP_eV": 1.4, "dft_eV": 1.39, "difference_as_percent": -0.6}, "search_by_charge": {"+1": "It found no state more than 0.05 eV lower.", "0": "It found no state more than 0.05 eV lower."}}, "g0w0": {"method": "Our DFT code ran G₀W₀ from r²SCAN, without spin–orbit coupling, on the host's own cell, with a k-mesh of 3×3×3, and on the defect's closed shells, with the supercell's 48 sites and one k-point. A closed shell's quasiparticle gives the level with the atoms held, and our own code corrects that for the cell's size, taking its charge as a point. VASP's energy of the relaxation that follows is added where an electron leaves, and subtracted where one arrives. A level that takes several electrons at once is the mean of its steps. These levels weren't converged in the cell's size or checked against measurements, and a d or f level can depend strongly on the functional from which G₀W₀ starts.", "host's_gap_eV": 1.12, "levels": {"(+1/0)": {"r²SCAN+rVV10's_level_as_percent_of_HSE06's_gap": 31, "G₀W₀'s_level_above_its_valence_band_eV": 0.35, "as_percent_of_its_gap": 31, "steps": [{"from_charge": 0, "to_charge": 1, "G₀W₀'s_level_with_the_atoms_held_eV": 0.1, "r²SCAN+rVV10's_relaxation_energy_eV": 0.18, "change_in_a_larger_supercell_eV": 0.07}]}}}}, "HSE06": {"method": {"name": "HSE06 supercell at one k-point, with the atoms relaxed from where r²SCAN+rVV10 left them after a search in PBEsol, and corrected for its size, with r²SCAN+rVV10's changes of energy in a larger supercell of 96 atoms at four k-points", "program": "Our DFT code, after the semilocal runs in VASP 6.6.1, with our own scripts for the search, the relaxations and the size correction", "known_error": "As it's run here, against 9 measured levels of interstitials (all in Si or Ge), this method was 0.13 eV off on average, or 12% of the gap (28% at worst), where guessing mid-gap is 26% off. Any that it didn't find in the gap (2) count as at its edge. That missed our pass mark, since it lacked over a fifth of the levels. It gave no value for 1 more. As it's run here, against 33 measured levels of 4d and 5d metals on a site (21 in Si or Ge), this method was 0.12 eV off on average, or 10% of the gap (32% at worst), and mostly too high, where guessing mid-gap is 26% off. Any that it didn't find in the gap (6) count as at its edge. That passed our mark. The tests of the method as it's run here weren't blind: the calculation, and our rules for which values count, were refined after results on those cases had been seen, though nothing was fitted to them."}, "values": {"host_band_gap_eV": 1.15, "stable_charges": [1, 0], "transition_levels": [{"charges": "+1/0", "above_valence_band_eV": 0.35, "below_conduction_band_eV": 0.8}]}}, "DD-RSH-CAM": {"method": {"name": "DD-RSH-CAM supercell at one k-point, with the atoms relaxed from where r²SCAN+rVV10 left them after a search in PBEsol, and corrected for its size, with r²SCAN+rVV10's changes of energy in a larger supercell of 96 atoms at four k-points", "program": "Our DFT code, after the semilocal runs in VASP 6.6.1, with our own scripts for the search, the relaxations and the size correction", "known_error": "As it's run here, against 9 measured levels of interstitials (all in Si or Ge), this method was 0.23 eV off on average, or 20% of the gap (54% at worst), and mostly too high, where guessing mid-gap is 26% off. Any that it didn't find in the gap (2) count as at its edge. That missed our pass mark, since it lacked over a fifth of the levels. It gave no value for 1 more. As it's run here, against 31 measured levels of 4d and 5d metals on a site (21 in Si or Ge), this method was 0.17 eV off on average, or 13% of the gap (32% at worst), and mostly too high, where guessing mid-gap is 25% off. Any that it didn't find in the gap (6) count as at its edge. That passed our mark. It gave no value for 2 more. The tests of the method as it's run here weren't blind: the calculation, and our rules for which values count, were refined after results on those cases had been seen, though nothing was fitted to them."}, "values": {"host_band_gap_eV": 1.18, "stable_charges": [1, 0], "transition_levels": [{"charges": "+1/0", "above_valence_band_eV": 0.33, "below_conduction_band_eV": 0.85}], "capture_of_a_carrier": {"check_of_the_relaxation_energy": {"method": "r²SCAN+rVV10 in VASP, on its own structures, corrected for each cell's size", "in_the_first_supercell_at_one_k_point_eV": 0.18, "in_96_atoms_with_four_k_points_eV": 0.14}, "charge_before": 1, "captures": "electron", "zero_phonon_line_eV": 0.85, "relaxation_energy_eV": 0.2, "mean_phonon_energy_meV": 27, "huang_rhys_factor": 7.5, "classical_barrier_to_nonradiative_capture_eV": 0.52, "emission_peak_if_radiative_eV": 0.65, "emission_width_at_300_K_eV": 0.25}}}}, "formation_energy_from_the_elements_in_mid_gap": {"about": "The guest comes from its element at 0 K, and any atom that it replaces returns to its own, so no compound limits their chemical potentials. The Fermi level is in the middle of HSE06's gap, and each method has its own lowest charge there. The elements have r²SCAN's structures and magnetic orders in each method, but for weak moments and moves worth under 0.05 eV, and any change that r²SCAN found in a larger supercell is added in each. Unless it's noted otherwise, the r²SCAN and rev-vdW-DF2 values are VASP's, shifted by our DFT code's difference from it on single points in r²SCAN. The HSE06 value comes from the same code and supercells as its levels, with no dispersion forces. The rev-vdW-DF2 value comes from single points in VASP on r²SCAN's structures and spins, at each charge within 0.5 eV of the lowest in r²SCAN. HSE06's and rev-vdW-DF2's formation energies haven't been checked against measurements. HSE06's value rests on elemental Pt, and a hybrid is poorly suited to a metal with partly filled d bands.", "r²SCAN+rVV10": {"program": "VASP, shifted towards our DFT code", "charge": 0, "energy_eV": 1.39}, "HSE06": {"program": "our DFT code", "charge": 0, "energy_eV": 1.14, "by_charge_with_fermi_level_at_valence_band_top_eV": {"+1": 0.79, "0": 1.14}}, "rev-vdW-DF2": {"program": "VASP, shifted towards our DFT code", "charge": 0, "energy_eV": 1.47}, "agreement": {"on_the_sign": "they agree", "spread_eV": 0.33, "spread_as_percent_of_the_mean_size": 25}}, "explaining_quantities": {"about": "These are for the first supercell, and the charges that came out stable, except those whose energy is only an estimate. Each functional relaxes from the last one's structure, and stops once it's predicted to gain under 8 meV more (16 in r²SCAN, after its first step), so distances may be a few hundredths of an Å off its own minimum, or still the last one's. One k-point can split bonds that should be equal, by as much as 6% for a soft centre in a narrow gap, and so a splitting of that size doesn't show a real distortion. A guest's move off its site may be false too. Orbitals are Kohn–Sham ones at the supercell's one k-point, which misses the band edges, and count from that functional's own valence-band top with no correction for the cell's charge, so they aren't transition levels. The nearest atoms needn't all be bonded.", "host_band_edges_on_r²SCAN+rVV10's_structure_with_the_mean_potentials_aligned": {"r²SCAN+rVV10": {"valence_band_top_eV": 0.0, "conduction_band_bottom_eV": 0.81}, "HSE06": {"valence_band_top_eV": -0.21, "conduction_band_bottom_eV": 0.93}}, "host_static_permittivity_in_r²SCAN_principal_values": [13.2, 13.2, 13.2], "r²SCAN+rVV10": {"moments_and_shares": "within VASP's atomic spheres", "by_charge": {"+1": {"nearest_atoms_Å": {"P": [2.35, 2.45, 2.46], "In": [2.69, 2.71, 2.77]}, "largest_move_of_a_host_atom_Å": 0.25, "the_cell's_moment_μB": 1, "moment_on_the_guest_μB": 0.24, "highest_filled_orbital": {"eV": -0.19, "percent_on_the_guest": 30}, "lowest_empty_orbital": {"eV": 0.26, "percent_on_the_guest": 36}}, "0": {"nearest_atoms_Å": {"P": [2.41, 2.46, 2.49], "In": [2.65, 2.67, 2.73]}, "largest_move_of_a_host_atom_Å": 0.19, "the_cell's_moment_μB": 0, "highest_filled_orbital": {"eV": 0.1, "percent_on_the_guest": 36}, "lowest_empty_orbital": {"eV": 1.99, "percent_on_the_guest": 16}}}}, "HSE06": {"moments_and_shares": "Hirshfeld's and Voronoi's, in our DFT code", "by_charge": {"+1": {"nearest_atoms_Å": {"P": [2.3, 2.5, 2.52], "In": [2.65, 2.68, 2.8]}, "largest_move_of_a_host_atom_Å": 0.29, "the_cell's_moment_μB": 1, "moment_on_the_guest_μB": 0.25, "highest_filled_orbital": {"eV": -0.28, "percent_on_the_guest": 16}, "lowest_empty_orbital": {"eV": 0.75, "percent_on_the_guest": 21}}, "0": {"no_atom_moved_in_this_functional": true, "nearest_atoms_Å": {"P": [2.41, 2.46, 2.49], "In": [2.65, 2.67, 2.73]}, "largest_move_of_a_host_atom_Å": 0.19, "the_cell's_moment_μB": 0, "highest_filled_orbital": {"eV": 0.07, "percent_on_the_guest": 20}, "lowest_empty_orbital": {"eV": 2.43, "percent_on_the_guest": 8}}}}, "DD-RSH-CAM": {"moments_and_shares": "Hirshfeld's and Voronoi's, in our DFT code", "by_charge": {"+1": {"no_atom_moved_in_this_functional": true, "nearest_atoms_Å": {"P": [2.35, 2.45, 2.46], "In": [2.69, 2.71, 2.77]}, "largest_move_of_a_host_atom_Å": 0.25, "the_cell's_moment_μB": 1, "moment_on_the_guest_μB": 0.26, "highest_filled_orbital": {"eV": -0.25, "percent_on_the_guest": 14}, "lowest_empty_orbital": {"eV": 0.75, "percent_on_the_guest": 21}}, "0": {"no_atom_moved_in_this_functional": true, "nearest_atoms_Å": {"P": [2.41, 2.46, 2.49], "In": [2.65, 2.67, 2.73]}, "largest_move_of_a_host_atom_Å": 0.19, "the_cell's_moment_μB": 0, "highest_filled_orbital": {"eV": 0.02, "percent_on_the_guest": 18}, "lowest_empty_orbital": {"eV": 2.5, "percent_on_the_guest": 6}}}}}, "structure": {"host": {"relaxed_in": "r²SCAN+rVV10", "relaxed_by": "our DFT code", "cell": {"a": 5.934}, "sites": [["In", "4e", 0.2539, 0.2539, 0.2539], ["As", "1a", 0, 0, 0], ["P", "3c", 0, 0.5, 0.5]], "starting_structure": "an ordered model of a disordered alloy, made by putting other elements into a structure from the Materials Project or the Crystallography Open Database and relaxing it with the learned potential PET-OMat"}, "defect_in_r²SCAN+rVV10": {"supercell_vectors_Å": [[-5.934, -5.934, 5.934], [-5.934, 5.934, 5.934], [-5.934, 0.0, -11.868]], "the_16_nearest_atoms_from_the_guest_by_charge_Å": {"+1": [["P", 2.01, -0.88, -0.83], ["P", -0.96, -0.89, 2.07], ["P", -0.98, 2.09, -0.86], ["In", 0.4, 0.64, -2.59], ["In", 0.43, -2.6, 0.61], ["In", -2.65, 0.58, 0.54], ["As", 1.99, 2.08, 2.1], ["In", 3.53, 0.6, 0.6], ["In", 0.49, 3.6, 0.6], ["In", 0.47, 0.58, 3.61], ["In", -2.45, -2.32, -2.34], ["P", -1.04, -0.92, -3.93], ["P", -1.04, -3.93, -0.94], ["P", -4.03, -0.91, -0.93], ["In", 3.49, -2.35, -2.38], ["As", 2.03, -3.91, 2.12]], "0": [["P", 2.05, -0.88, -0.93], ["P", -1.0, -0.87, 2.07], ["P", -0.99, 2.1, -0.91], ["In", 0.49, -2.55, 0.54], ["In", 0.5, 0.59, -2.56], ["In", -2.61, 0.58, 0.55], ["As", 1.98, 2.09, 2.06], ["In", 3.51, 0.58, 0.55], ["In", 0.46, 0.58, 3.57], ["In", 0.47, 3.59, 0.54], ["In", -2.41, -2.31, -2.35], ["P", -1.01, -3.93, -0.94], ["P", -1.01, -0.9, -3.95], ["P", -4.01, -0.9, -0.95], ["In", 3.5, -2.37, -2.39], ["As", 2.02, -3.9, 2.09]]}}}, "notes": {"on all the methods": ["Charges from +4 to −2 were calculated, in a supercell of 48 atoms whose images lie 10.3 Å apart. There, at one mean-value k-point, away from Γ, VASP relaxed 115 defect structures with PBEsol, and then, with r²SCAN+rVV10, the best at each charge that the defect held. A relaxation stops, often at its first step in the second functional, once it is predicted to gain under 4 meV more in the first or 8 meV in the second (16 after its first step), and that gain is counted. One that runs out of steps may have up to 50 meV left. The size correction (after Kumagai and Oba) uses a static permittivity of 13.2. Of the structures in PBEsol, 72 began from random places, at charges of +2, +1 and 0. An earlier best structure at each such charge was also relaxed further in PBEsol, towards a tolerance of 0.2 meV. Where PBEsol left other forms near the best there, the lowest few were relaxed in r²SCAN+rVV10 too. Last, nine in PBEsol began from the best structure of a nearby charge. That stage found no clearly lower state that is counted. Since the first supercell's size can decide between close structures, four more of them, at charges of +2, +1 and 0, were relaxed in r²SCAN+rVV10 in a larger one too. No clearly lower state came of that.", "Only its likeliest places and some random ones were calculated, so a lower one may have been missed.", "A guest that takes a host atom's site, and leaves that atom between the others, can count as this defect too, but the search often misses such forms. The values aren't compared with those of the two as separate defects, which may cost less.", "Only the nearest neighbours are listed, so longer bonds may be left out.", "Every value leaves out spin–orbit coupling, which in r²SCAN+rVV10 narrows the host's gap by 0.05 eV (6%). It is strong in the 5d shell of Pt, so any level or spin that involves that shell is less sure.", "The host was relaxed with its symmetry kept. On a coarser k-mesh that both codes took, VASP's gap with the supercell's PAW files differs from our DFT code's in HSE06 by −0.004 eV (−0.3%), and in DD-RSH-CAM by −0.033 eV (−2.8%).", "DD-RSH-CAM's share of exact exchange comes from the electronic permittivity in r²SCAN, and wasn't made self-consistent. Fitted to the screening in the random-phase approximation on r²SCAN's bands, its inverse range is 1.20 Å⁻¹.", "The search can still miss a lower structure. In 91 settled defects of a random sample, twelve further random starting structures at each charge that they held lowered the least energy at some Fermi level by over 0.1 eV in 11, in r²SCAN's first supercell. The median of those falls was 0.4 eV (17% of the gap), and the largest 1.9 eV. Counting unstable charges too, 27 of 424 states fell by over 0.1 eV. This record's search had one more round than was tested there, and how often that still misses a structure wasn't measured.", "To scale any error here, 0.1 eV is 8.7% of this crystal's gap in HSE06. The tests and other runs of ours that the methods' notes cite mostly used earlier builds of the programs."], "on r²SCAN+rVV10": ["Aligned by the mean electrostatic potential, HSE06's valence-band top lies 0.21 eV below r²SCAN+rVV10's, and its conduction-band bottom 0.12 eV above r²SCAN+rVV10's, whose gap is 0.81 eV with the supercell's settings. Unless it is said below, a deep level stays put while those edges move, so its depth changes by that edge's shift.", "With r²SCAN+rVV10, VASP also relaxed the states that are stable or nearly so in a larger supercell, of 96 atoms whose images lie 14.5 Å apart, and corrected them likewise. That changed their energies by −0.19 eV at +2, −0.03 eV at +1 and +0.04 eV at 0. In that cell they and the perfect crystal were last relaxed with four k-points in place of one, which by itself changed their energies by up to 0.10 eV. The results include those changes, while the structures and the relaxation that follows a capture are the first cell's. Any other charge takes the change of the nearest one that was repeated. Counting from the valence-band top, the first cell alone gave (+1/0) at 0.28 eV.", "At a charge of +1, with one unpaired electron and 59% of the atoms' spin on one Pt and one P, it has 3 P at 2.35 to 2.46 Å and 3 In at 2.69 to 2.77 Å. At a charge of 0, it has 3 P at 2.41 to 2.49 Å and 3 In at 2.65 to 2.73 Å.", "These energies put the crystal 4 meV per atom above its competing phases of other formulas, which is within the functional's error, so it is taken as level with them, which narrows the chemical potentials' range or fixes them. From its element at 0 K, whatever else that would form, it costs 1.37 eV less.", "At a charge of +1 the defect can capture an electron from the conduction-band bottom, which frees 0.79 eV. The atoms then move, by 2.3 amu^½ Å in mass-weighted distance, and give 0.18 eV to phonons, so the emission peaks at 0.62 eV. Of that relaxation, 0.04 eV is the correction for the cell's size, mostly for the ions' polarisation beyond it. The motion and its forces are only those within the cell. By the forces that set off that motion, the phonons' mean energy is 27 meV, and so the Huang–Rhys factor is 6.5. That makes the band 0.16 eV wide at half its height in the cold, and 0.23 eV at 300 K. The two states' parabolas cross 0.54 eV up, which is the classical barrier to capture without light. Any error in HSE06's gap passes into these energies. Stiff modes rule the phonons' mean energy, so the Huang–Rhys factor is a lower bound. This isn't the light of a transition within Pt's own d or f shells, which wasn't calculated. In our tests of an earlier version of this method in GaN, emission peaks were 0.15 to 0.9 eV too low, or 4 to 26% of its gap.", "Where Pt has a partly filled d or f shell, its levels are less sure, since r²SCAN misplaces such a shell.", "With the Fermi level at the valence-band top, the formation energy is 3.98 eV at a charge of +4 and 6.84 eV at −2. By these runs those charges are never stable, and in a larger cell the defect may not keep them.", "The size correction reaches 1.6 eV in the first supercell, so the energy at a charge of +3 is less sure.", "The chemical potentials rest on energies at 0 K in r²SCAN+rVV10, by our DFT code, of the elements, the host and any competing phases, each relaxed within its symmetry and searched for lower magnetic states in small cells. Those phases were picked from lists of known and predicted crystals by earlier calculations and learned potentials' estimates, so one may have been missed. Unmeasured cells that seem to be only the host with a little of the guest weren't counted."], "on HSE06": ["Our DFT code then relaxed the perfect cell and eight of the defect's structures in HSE06, on the same lattice but without dispersion forces. The perfect cell's atoms hardly moved. The valence-band top and the gap of 1.15 eV are HSE06's by our DFT code for the crystal's own cell, whose atoms were relaxed likewise, but on a k-mesh and with its symmetry kept. That hardly changed the gap.", "At each structure's end our DFT code searched for a lower electronic state, with the net spin free. The atoms were held in that search, so it can miss a state that is lower only once they have moved. For the states that count it found none more than 0.03 eV lower.", "With r²SCAN+rVV10, VASP also relaxed the states that are stable or nearly so in a larger supercell, of 96 atoms whose images lie 14.5 Å apart, and corrected them likewise. That changed their energies by −0.19 eV at +2, −0.03 eV at +1 and +0.04 eV at 0. In that cell they and the perfect crystal were last relaxed with four k-points in place of one, which by itself changed their energies by up to 0.10 eV. HSE06 wasn't run in that cell, and its energies at those charges are given the same changes. Any other charge takes the change of the nearest one that was repeated.", "As the Fermi level rises through the gap, the defect's charge goes from +1 to 0. (+1/0) lies 0.35 eV above the valence-band top and 0.80 eV below the conduction-band bottom. No negative state was found to be stable in the gap.", "Counting from the valence-band top, the study from r²SCAN+rVV10's energies, in the same gap, has (+1/0) at 0.35 eV.", "At a charge of +1, with one unpaired electron and 59% of the atoms' spin on one P and one Pt, it has 3 P at 2.30 to 2.52 Å and 2 In at 2.65 to 2.68 Å. At a charge of 0, it has 3 P at 2.41 to 2.49 Å and 3 In at 2.65 to 2.73 Å.", "The defect's own relaxation in HSE06 gained 0.04 eV at +4, 0.01 eV at +3, 0.03 eV at +2, 0.03 eV at +1, 0.00 eV at 0, 0.01 eV at −1 and 0.01 eV at −2.", "At a charge of +1 the defect can capture an electron from the conduction-band bottom, which frees 0.80 eV. The atoms then move, by 3.5 amu^½ Å in mass-weighted distance, and give 0.24 eV to phonons, so the emission peaks at 0.56 eV. Of that relaxation, 0.04 eV is the correction for the cell's size, mostly for the ions' polarisation beyond it. The motion and its forces are only those within the cell. By the forces that set off that motion, the phonons' mean energy is 25 meV, and so the Huang–Rhys factor is 9.8. That makes the band 0.18 eV wide at half its height in the cold, and 0.27 eV at 300 K. The two states' parabolas cross 0.32 eV up, which is the classical barrier to capture without light. Any error in HSE06's gap passes into these energies. Stiff modes rule the phonons' mean energy, so the Huang–Rhys factor is a lower bound. This isn't the light of a transition within Pt's own d or f shells, which wasn't calculated. This hybrid's light, as it's calculated here, wasn't checked against measurement.", "Where Pt has a partly filled d or f shell, its levels are less sure, since its starting structures and spins come from semilocal functionals, and a hybrid too can misplace such a shell.", "The search can miss holes that are trapped on separate anions, and the hybrid was given a further start for them only where its notes say so, on one choice of atoms. So a state with several holes may lie lower than any here, by some tenths of an eV or more, which would move or add levels on the valence band's side."], "on DD-RSH-CAM": ["Our DFT code then relaxed the perfect cell and eight of the defect's structures in DD-RSH-CAM, on the same lattice but without dispersion forces. The perfect cell's atoms hardly moved. The valence-band top and the gap of 1.18 eV are DD-RSH-CAM's by our DFT code for the crystal's own cell, whose atoms were relaxed likewise, but on a k-mesh and with its symmetry kept. That hardly changed the gap. DD-RSH-CAM's share of exact exchange falls from 100% at short range to 10% at long range, which is the inverse of the crystal's electronic permittivity, and is half way between at 0.4 Å.", "At each structure's end our DFT code searched for a lower electronic state, with the net spin free. The atoms were held in that search, so it can miss a state that is lower only once they have moved. For the states that count it found none more than 0.03 eV lower.", "With r²SCAN+rVV10, VASP also relaxed the states that are stable or nearly so in a larger supercell, of 96 atoms whose images lie 14.5 Å apart, and corrected them likewise. That changed their energies by −0.19 eV at +2, −0.03 eV at +1 and +0.04 eV at 0. In that cell they and the perfect crystal were last relaxed with four k-points in place of one, which by itself changed their energies by up to 0.10 eV. DD-RSH-CAM wasn't run in that cell, and its energies at those charges are given the same changes. Any other charge takes the change of the nearest one that was repeated.", "As the Fermi level rises through the gap, the defect's charge goes from +1 to 0. (+1/0) lies 0.33 eV above the valence-band top and 0.85 eV below the conduction-band bottom. No negative state was found to be stable in the gap.", "Counting from the valence-band top, the study from r²SCAN+rVV10's energies, in HSE06's gap of 1.1 eV, has (+1/0) at 0.35 eV. That puts (+1/0) 0.79 eV below HSE06's conduction-band bottom.", "At a charge of +1, with one unpaired electron and 52% of the atoms' spin on one Pt and one P, it has 3 P at 2.35 to 2.46 Å and 3 In at 2.69 to 2.77 Å. At a charge of 0, it has 3 P at 2.41 to 2.49 Å and 3 In at 2.65 to 2.73 Å.", "The defect's own relaxation in DD-RSH-CAM gained 0.02 eV at +4, 0.01 eV at +3, 0.02 eV at +2, 0.00 eV at +1, 0.00 eV at 0, 0.01 eV at −1 and 0.01 eV at −2.", "At a charge of +1 the defect can capture an electron from the conduction-band bottom, which frees 0.85 eV. The atoms then move, by 2.3 amu^½ Å in mass-weighted distance, and give 0.20 eV to phonons, so the emission peaks at 0.65 eV. Of that relaxation, 0.04 eV is the correction for the cell's size, mostly for the ions' polarisation beyond it. The motion and its forces are only those within the cell. By the forces that set off that motion, the phonons' mean energy is 27 meV, and so the Huang–Rhys factor is 7.5. That makes the band 0.17 eV wide at half its height in the cold, and 0.25 eV at 300 K. The two states' parabolas cross 0.52 eV up, which is the classical barrier to capture without light. Any error in DD-RSH-CAM's gap passes into these energies. Stiff modes rule the phonons' mean energy, so the Huang–Rhys factor is a lower bound. This isn't the light of a transition within Pt's own d or f shells, which wasn't calculated. This hybrid's light, as it's calculated here, wasn't checked against measurement.", "Where Pt has a partly filled d or f shell, its levels are less sure, since its starting structures and spins come from semilocal functionals, and a hybrid too can misplace such a shell."]}, "run_times": ["HSE06 single point, with a search for lower states, in our DFT code, 2 runs (48 to 49 atoms): 125 to 427 s each on 8 vCPUs (Intel Xeon).", "HSE06 relaxation, with a search for lower states, in our DFT code, 9 runs (48 to 49 atoms): 223 to 915 s each on 8 vCPUs (AMD EPYC, Intel Xeon).", "HSE06 band edges of the host in our DFT code, 2 runs (8 atoms): 19 to 23 s each on 16 vCPUs (Intel Xeon).", "HSE06 relaxation of the host's own cell in our DFT code (8 atoms): 31 s on 8 vCPUs (Intel Xeon).", "DD-RSH-CAM single point, with a search for lower states, in our DFT code, 2 runs (48 to 49 atoms): 225 to 555 s each on 8 vCPUs (Intel Xeon).", "DD-RSH-CAM relaxation, with a search for lower states, in our DFT code, 9 runs (48 to 49 atoms): 257 to 1,420 s each on 8 vCPUs (Intel Xeon).", "DD-RSH-CAM band edges of the host in our DFT code, 2 runs (8 atoms): 21 to 28 s each on 16 vCPUs (AMD EPYC, Intel Xeon).", "DD-RSH-CAM relaxation of the host's own cell in our DFT code (8 atoms): 18 s on 8 vCPUs (AMD EPYC).", "HSE06 single point of a reference in our DFT code (1 atoms): 9 s on 8 vCPUs (AMD EPYC).", "r²SCAN+rVV10 single point, with a search for lower states, in our DFT code, 3 runs (48 to 49 atoms): 88 to 314 s each on 8 vCPUs (Intel Xeon).", "r²SCAN+rVV10 single point of a reference in our DFT code (1 atoms): 4 s on 8 vCPUs (AMD EPYC).", "G₀W₀ of the host in our DFT code (8 atoms): 35 s on 16 vCPUs (Intel Xeon).", "G₀W₀ of a doped supercell in our DFT code (49 atoms): 504 s on 16 vCPUs (Intel Xeon)."]}